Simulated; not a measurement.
{"formula": "Rh2Pt2Zn", "space_group": "C2/m", "property": "Bader charges", "method": {"name": "r²SCAN, with Bader's analysis of the density", "program": "our DFT code", "known_error": "In our tests on over 100 crystals, our DFT code's and VASP's mean charges of an element differed by 0.01 e in the median, and by about 0.3 e at most, in perchlorates, where our DFT code's match a calculation with all the electrons."}, "notes": ["A Bader charge is not an oxidation state: in a salt it's usually smaller, and in an alloy it also counts how the atoms share the space.", "Our own script averages the atoms' charges, and gives any maximum of the density on a bond between two like atoms of a non-metal or metalloid to those atoms.", "Electrons between the atoms, as in an electride, count as an atom's unless the density has a maximum there.", "The values leave out spin–orbit coupling."], "structure": {"cell": {"a": 8.617, "b": 3.858, "c": 6.071, "beta": 135}, "sites": [["Rh", "4i", 0.1936, 0, 0.8003], ["Pt", "4i", 0.3987, 0, 0.6026], ["Zn", "2a", 0, 0, 0]], "relaxed_in": "r²SCAN", "starting_structure": "a calculated one from the Alexandria database"}, "values": {"mean_charges_e": {"Rh": 0.02, "Pt": -0.35, "Zn": 0.65}, "mean_basin_volumes_Å3": {"Rh": 14.2, "Pt": 16.4, "Zn": 10.1}}, "ground_state": {"method": "r²SCAN", "program": "our DFT code", "energy_above_hull_meV_per_atom": 44, "magnetic_order": "none"}, "run_times": {"this_property": ["Our DFT code, r²SCAN single point with Bader charges (5 atoms, 1,215 k-points): 22 s on 4 vCPUs (AMD EPYC)."]}}